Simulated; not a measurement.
{"material": "amorphous Hf₀.₈Si₀.₂O₁.₄₅N₀.₃₆ on 4H-SiC", "family": "amorphous insulators on GaN and silicon carbide", "design": {"channel": "4H-SiC", "host": "Hf", "guest": "Si", "share": 0.2, "nitrogen": 0.2}, "what": "one periodic stack of amorphous Hf₀.₈Si₀.₂O₁.₄₅N₀.₃₆ and 4H-SiC(0001), with two interfaces", "formula": "Hf28C120H24N14O61Si127", "method": "Quenched from the melt with the learned potential PET-MAD, and partly relaxed in r²SCAN with the channel's inner planes held. The barriers use this stack's line-up, HSE06 edges for the channel, and dielectric-dependent PBE0 edges for the vibrating glass. The channel is two mirrored halves, whose backs are capped with hydrogen and face each other across a gap.", "check_against_measurements": {"summary": "Barriers for holes were compared with 18 photoemission values from three groups, mostly of simple oxides on GaN. A change of insulator within one group's values was 0.63 eV off, against 1.03 eV for predicting no change, but among the metal oxides alone it was hardly better than predicting no change. Barriers for electrons failed the same check (1.6 eV off, no better than no change), and oxynitrides, the interface's own dipole and the other properties are unchecked.", "properties": {"barrier for holes": {"bar": "missed, with an error in a change of 0.63 eV, where 0.5 was allowed and predicting no change gives 1.03", "least_change_taken_as_resolved": "0.65 eV"}}, "failed": {"barrier for electrons": "an error in a change of 1.63 eV, against a bar of 0.50 and 1.60 for predicting no change"}}, "known_limit": "Against 12 measured cases on GaN and SiC, ten of this method's conduction edges were within about 0.8 eV, as often high as low. MgO's was about 3 eV too low, and that of an oxide of Al and Ti 1.5 eV too high. So a change in the barrier for electrons between insulators was no better than predicting none.", "caveats": ["By our own rule, a cell is partly crystallised if its cations' strongest Bragg peak is over half a perfect crystal's. Glassy ones have 0.15 to 0.4 of it, and some lie between.", "The hybrid's gaps of these glasses can miss those of real films by about 2 eV either way. Silica's is 9.9 eV against a measured 8.9 (Afanas'ev and Stesmans, 2000), and MgO's barriers on GaN are 2.3 eV for holes and 0.1 for electrons, against a measured 1.2 and 2.8 (Supardan and colleagues, 2019)."], "against_photoemission": "This very pair wasn't compared. In the check's HfO₂ on 4H-SiC, the insulator's conduction edge over the channel's valence edge is 0.23 eV above one group's measured value, and the barrier for holes is 0.57 eV above one group's measured value. Nitrogen moves the valence edge, and this design may miss by another amount.", "quench_ps": 14.1, "partly_crystallised": false, "strongest_bragg_peak_of_the_cations": 0.257, "barriers_ev": {"electrons": 0.283, "holes": 1.871}, "r2scan_gap_at_one_k_point_ev": 2.576, "largest_force_left_ev_angstrom": 0.125, "structure_from_learned_potential": {"lattice_angstrom": [[9.228, 5.328, 0.0], [-9.228, 5.328, 0.0], [0.0, 0.0, 44.21]], "sites_fractional": [["Si", 0.9979, 0.5037, 0.6202], ["Si", 0.1704, 0.8438, 0.6219], ["Si", 0.0034, 0.0072, 0.6205], ["Si", 0.1683, 0.3414, 0.6183], ["Si", 0.3337, 0.672, 0.6206], ["Si", 0.3326, 0.1732, 0.6166], ["Si", 0.5012, 0.5048, 0.6206], ["Si", 0.6629, 0.8341, 0.6214], ["Si", 0.4985, 0.0053, 0.6181], ["Si", 0.6683, 0.3385, 0.6198], ["Si", 0.8335, 0.6741, 0.6215], ["Si", 0.834, 0.1729, 0.6198], ["C", 0.1655, 0.6722, 0.6075], ["C", 0.3331, 0.0052, 0.6045], ["C", 0.1659, 0.1722, 0.6045], ["C", 0.3359, 0.5065, 0.6056], ["C", 0.5006, 0.8388, 0.6058], ["C", 0.5021, 0.3387, 0.6058], ["C", 0.6666, 0.6712, 0.6059], ["C", 0.8327, 0.0031, 0.6078], ["C", 0.6667, 0.1709, 0.6053], ["C", 0.8329, 0.506, 0.606], ["C", 0.0021, 0.8393, 0.6065], ["C", 1.0, 0.3383, 0.6051], ["Si", 0.166, 0.6676, 0.5638], ["Si", 0.3327, 0.0001, 0.5623], ["Si", 0.166, 0.167, 0.5623], ["Si", 0.3341, 0.5016, 0.5631], ["Si", 0.5003, 0.834, 0.5631], ["Si", 0.501, 0.3347, 0.5628], ["Si", 0.6666, 0.6675, 0.5633], ["Si", 0.833, 0.0, 0.5637], ["Si", 0.6668, 0.1674, 0.5627], ["Si", 0.8333, 0.5014, 0.5633], ["Si", 0.0004, 0.8341, 0.5636], ["Si", 0.9999, 0.3343, 0.5627], ["C", 0.1667, 0.5, 0.5488], ["C", 0.3333, 0.8333, 0.5488], ["C", 0.1667, 1.0, 0.5488], ["C", 0.3333, 0.3333, 0.5488], ["C", 0.5, 0.6667, 0.5488], ["C", 0.5, 0.1667, 0.5488], ["C", 0.6667, 0.5, 0.5488], ["C", 0.8333, 0.8333, 0.5488], ["C", 0.6667, 1.0, 0.5488], ["C", 0.8333, 0.3333, 0.5488], ["C", 0.0, 0.6667, 0.5488], ["C", 0.0, 0.1667, 0.5488], ["Si", 0.1667, 0.5, 0.506], ["Si", 0.3333, 0.8333, 0.506], ["Si", 0.1667, 1.0, 0.506], ["Si", 0.3333, 0.3333, 0.506], ["Si", 0.5, 0.6667, 0.506], ["Si", 0.5, 0.1667, 0.506], ["Si", 0.6667, 0.5, 0.506], ["Si", 0.8333, 0.8333, 0.506], ["Si", 0.6667, 1.0, 0.506], ["Si", 0.8333, 0.3333, 0.506], ["Si", 0.0, 0.6667, 0.506], ["Si", 0.0, 0.1667, 0.506], ["C", 0.1667, 0.6667, 0.4917], ["C", 0.3333, 0.0, 0.4917], ["C", 0.1667, 0.1667, 0.4917], ["C", 0.3333, 0.5, 0.4917], ["C", 0.5, 0.8333, 0.4917], ["C", 0.5, 0.3333, 0.4917], ["C", 0.6667, 0.6667, 0.4917], ["C", 0.8333, 0.0, 0.4917], ["C", 0.6667, 0.1667, 0.4917], ["C", 0.8333, 0.5, 0.4917], ["C", 0.0, 0.8333, 0.4917], ["C", 0.0, 0.3333, 0.4917], ["Si", 0.1667, 0.6667, 0.449], ["Si", 0.3333, 0.0, 0.449], ["Si", 0.1667, 0.1667, 0.449], ["Si", 0.3333, 0.5, 0.449], ["Si", 0.5, 0.8333, 0.449], ["Si", 0.5, 0.3333, 0.449], ["Si", 0.6667, 0.6667, 0.449], ["Si", 0.8333, 0.0, 0.449], ["Si", 0.6667, 0.1667, 0.449], ["Si", 0.8333, 0.5, 0.449], ["Si", 0.0, 0.8333, 0.449], ["Si", 0.0, 0.3333, 0.449], ["C", 1.0, 0.5, 0.4349], ["C", 0.1667, 0.8333, 0.4349], ["C", 0.0, 0.0, 0.4349], ["C", 0.1667, 0.3333, 0.4349], ["C", 0.3333, 0.6667, 0.4349], ["C", 0.3333, 0.1667, 0.4349], ["C", 0.5, 0.5, 0.4349], ["C", 0.6667, 0.8333, 0.4349], ["C", 0.5, 1.0, 0.4349], ["C", 0.6667, 0.3333, 0.4349], ["C", 0.8333, 0.6667, 0.4349], ["C", 0.8333, 0.1667, 0.4349], ["Si", 1.0, 0.5, 0.3921], ["Si", 0.1667, 0.8333, 0.3921], ["Si", 0.0, 0.0, 0.3921], ["Si", 0.1667, 0.3333, 0.3921], ["Si", 0.3333, 0.6667, 0.3921], ["Si", 0.3333, 0.1667, 0.3921], ["Si", 0.5, 0.5, 0.3921], ["Si", 0.6667, 0.8333, 0.3921], ["Si", 0.5, 1.0, 0.3921], ["Si", 0.6667, 0.3333, 0.3921], ["Si", 0.8333, 0.6667, 0.3921], ["Si", 0.8333, 0.1667, 0.3921], ["C", 0.1667, 0.6667, 0.3778], ["C", 0.3333, 0.0, 0.3778], ["C", 0.1667, 0.1667, 0.3778], ["C", 0.3333, 0.5, 0.3778], ["C", 0.5, 0.8333, 0.3778], ["C", 0.5, 0.3333, 0.3778], ["C", 0.6667, 0.6667, 0.3778], ["C", 0.8333, 0.0, 0.3778], ["C", 0.6667, 0.1667, 0.3778], ["C", 0.8333, 0.5, 0.3778], ["C", 0.0, 0.8333, 0.3778], ["C", 0.0, 0.3333, 0.3778], ["H", 0.1667, 0.6667, 0.3536], ["H", 0.3333, 0.0, 0.3536], ["H", 0.1667, 0.1667, 0.3536], ["H", 0.3333, 0.5, 0.3536], ["H", 0.5, 0.8333, 0.3536], ["H", 0.5, 0.3333, 0.3536], ["H", 0.6667, 0.6667, 0.3536], ["H", 0.8333, 0.0, 0.3536], ["H", 0.6667, 0.1667, 0.3536], ["H", 0.8333, 0.5, 0.3536], ["H", 0.0, 0.8333, 0.3536], ["H", 0.0, 0.3333, 0.3536], ["Si", 0.0016, 0.5022, 0.0003], ["Si", 0.1691, 0.8341, 0.0016], ["Si", 0.0022, 0.9998, 0.9997], ["Si", 0.1667, 0.3312, 0.9998], ["Si", 0.3303, 0.6642, 0.0006], ["Si", 0.336, 0.1694, 0.9994], ["Si", 0.4994, 0.5003, 0.9999], ["Si", 0.6672, 0.8304, 0.0005], ["Si", 0.5008, 0.0016, 0.9996], ["Si", 0.6681, 0.335, 0.0], ["Si", 0.8353, 0.6675, 0.0004], ["Si", 0.834, 0.1655, 0.9997], ["C", 0.1674, 0.6665, 0.0155], ["C", 0.3348, 0.0019, 0.0142], ["C", 0.1676, 0.166, 0.014], ["C", 0.332, 0.4992, 0.014], ["C", 0.4995, 0.8318, 0.0133], ["C", 0.5012, 0.3352, 0.0143], ["C", 0.6671, 0.6657, 0.0144], ["C", 0.834, 0.9987, 0.014], ["C", 0.6688, 0.1673, 0.0142], ["C", 0.835, 0.5008, 0.0139], ["C", 0.0021, 0.8346, 0.0144], ["C", 0.9999, 0.3334, 0.0134], ["Si", 0.1668, 0.6665, 0.0576], ["Si", 0.3338, 0.0007, 0.0569], ["Si", 0.1669, 0.1664, 0.0567], ["Si", 0.333, 0.4998, 0.0569], ["Si", 0.4998, 0.833, 0.0567], ["Si", 0.5001, 0.3336, 0.0568], ["Si", 0.6666, 0.6664, 0.057], ["Si", 0.8334, 0.9998, 0.0569], ["Si", 0.6671, 0.1668, 0.0568], ["Si", 0.8336, 0.5, 0.0568], ["Si", 0.0004, 0.8339, 0.0571], ["Si", 0.9997, 0.3333, 0.0566], ["C", 0.1667, 0.5, 0.0711], ["C", 0.3333, 0.8333, 0.0711], ["C", 0.1667, 1.0, 0.0711], ["C", 0.3333, 0.3333, 0.0711], ["C", 0.5, 0.6667, 0.0711], ["C", 0.5, 0.1667, 0.0711], ["C", 0.6667, 0.5, 0.0711], ["C", 0.8333, 0.8333, 0.0711], ["C", 0.6667, 1.0, 0.0711], ["C", 0.8333, 0.3333, 0.0711], ["C", 0.0, 0.6667, 0.0711], ["C", 0.0, 0.1667, 0.0711], ["Si", 0.1667, 0.5, 0.1139], ["Si", 0.3333, 0.8333, 0.1139], ["Si", 0.1667, 1.0, 0.1139], ["Si", 0.3333, 0.3333, 0.1139], ["Si", 0.5, 0.6667, 0.1139], ["Si", 0.5, 0.1667, 0.1139], ["Si", 0.6667, 0.5, 0.1139], ["Si", 0.8333, 0.8333, 0.1139], ["Si", 0.6667, 1.0, 0.1139], ["Si", 0.8333, 0.3333, 0.1139], ["Si", 0.0, 0.6667, 0.1139], ["Si", 0.0, 0.1667, 0.1139], ["C", 0.1667, 0.6667, 0.1282], ["C", 0.3333, 0.0, 0.1282], ["C", 0.1667, 0.1667, 0.1282], ["C", 0.3333, 0.5, 0.1282], ["C", 0.5, 0.8333, 0.1282], ["C", 0.5, 0.3333, 0.1282], ["C", 0.6667, 0.6667, 0.1282], ["C", 0.8333, 0.0, 0.1282], ["C", 0.6667, 0.1667, 0.1282], ["C", 0.8333, 0.5, 0.1282], ["C", 0.0, 0.8333, 0.1282], ["C", 0.0, 0.3333, 0.1282], ["Si", 0.1667, 0.6667, 0.1709], ["Si", 0.3333, 0.0, 0.1709], ["Si", 0.1667, 0.1667, 0.1709], ["Si", 0.3333, 0.5, 0.1709], ["Si", 0.5, 0.8333, 0.1709], ["Si", 0.5, 0.3333, 0.1709], ["Si", 0.6667, 0.6667, 0.1709], ["Si", 0.8333, 0.0, 0.1709], ["Si", 0.6667, 0.1667, 0.1709], ["Si", 0.8333, 0.5, 0.1709], ["Si", 0.0, 0.8333, 0.1709], ["Si", 0.0, 0.3333, 0.1709], ["C", 1.0, 0.5, 0.185], ["C", 0.1667, 0.8333, 0.185], ["C", 0.0, 0.0, 0.185], ["C", 0.1667, 0.3333, 0.185], ["C", 0.3333, 0.6667, 0.185], ["C", 0.3333, 0.1667, 0.185], ["C", 0.5, 0.5, 0.185], ["C", 0.6667, 0.8333, 0.185], ["C", 0.5, 1.0, 0.185], ["C", 0.6667, 0.3333, 0.185], ["C", 0.8333, 0.6667, 0.185], ["C", 0.8333, 0.1667, 0.185], ["Si", 1.0, 0.5, 0.2278], ["Si", 0.1667, 0.8333, 0.2278], ["Si", 0.0, 0.0, 0.2278], ["Si", 0.1667, 0.3333, 0.2278], ["Si", 0.3333, 0.6667, 0.2278], ["Si", 0.3333, 0.1667, 0.2278], ["Si", 0.5, 0.5, 0.2278], ["Si", 0.6667, 0.8333, 0.2278], ["Si", 0.5, 1.0, 0.2278], ["Si", 0.6667, 0.3333, 0.2278], ["Si", 0.8333, 0.6667, 0.2278], ["Si", 0.8333, 0.1667, 0.2278], ["C", 0.1667, 0.6667, 0.2421], ["C", 0.3333, 0.0, 0.2421], ["C", 0.1667, 0.1667, 0.2421], ["C", 0.3333, 0.5, 0.2421], ["C", 0.5, 0.8333, 0.2421], ["C", 0.5, 0.3333, 0.2421], ["C", 0.6667, 0.6667, 0.2421], ["C", 0.8333, 0.0, 0.2421], ["C", 0.6667, 0.1667, 0.2421], ["C", 0.8333, 0.5, 0.2421], ["C", 0.0, 0.8333, 0.2421], ["C", 0.0, 0.3333, 0.2421], ["H", 0.1667, 0.6667, 0.2663], ["H", 0.3333, 0.0, 0.2663], ["H", 0.1667, 0.1667, 0.2663], ["H", 0.3333, 0.5, 0.2663], ["H", 0.5, 0.8333, 0.2663], ["H", 0.5, 0.3333, 0.2663], ["H", 0.6667, 0.6667, 0.2663], ["H", 0.8333, 0.0, 0.2663], ["H", 0.6667, 0.1667, 0.2663], ["H", 0.8333, 0.5, 0.2663], ["H", 0.0, 0.8333, 0.2663], ["H", 0.0, 0.3333, 0.2663], ["O", 0.6633, 0.3333, 0.9633], ["O", 0.2553, 0.6282, 0.8669], ["O", 0.6816, 0.8557, 0.831], ["Hf", 0.1869, 0.5358, 0.7999], ["Si", 0.6439, 0.0531, 0.7421], ["Hf", 0.0029, 0.8407, 0.6847], ["O", 0.5492, 0.9074, 0.7621], ["O", 0.8286, 0.3364, 0.7074], ["Hf", 0.3571, 0.2595, 0.8891], ["Hf", 0.512, 0.1504, 0.7951], ["Si", 0.8298, 0.3357, 0.6709], ["O", 0.1752, 0.7206, 0.7671], ["O", 0.3069, 0.6571, 0.962], ["O", 0.6484, 0.1392, 0.9093], ["N", 0.8347, 0.6914, 0.6599], ["O", 0.9754, 0.8187, 0.8989], ["O", 0.8415, 0.681, 0.964], ["O", 0.9732, 0.4794, 0.6573], ["N", 0.3311, 0.0556, 0.9005], ["Hf", 0.5166, 0.2916, 0.7297], ["Hf", 0.4727, 0.6134, 0.9281], ["N", 0.2735, 0.4395, 0.8285], ["N", 0.832, 0.8254, 0.7166], ["Hf", 0.9643, 0.3255, 0.7364], ["Hf", 0.8629, 0.4578, 0.8131], ["Hf", 0.9638, 0.0229, 0.7395], ["O", 0.831, 0.194, 0.6567], ["O", 0.8398, 0.9958, 0.9162], ["O", 0.0122, 0.7048, 0.7211], ["O", 0.8398, 0.1535, 0.962], ["N", 0.668, 0.6727, 0.9088], ["O", 0.8546, 0.493, 0.8951], ["Hf", 0.4535, 0.676, 0.8453], ["Hf", 0.0166, 0.181, 0.9332], ["Hf", 0.1074, 0.9646, 0.8721], ["O", 0.1748, 0.3398, 0.6549], ["O", 0.854, 0.6148, 0.8469], ["N", 0.97, 0.416, 0.8488], ["Hf", 0.8286, 0.6792, 0.7456], ["Hf", 0.6549, 0.9853, 0.9353], ["O", 0.1723, 0.8156, 0.9646], ["O", 0.9976, 0.9981, 0.9622], ["O", 0.1305, 0.1606, 0.8899], ["N", 0.1918, 0.8814, 0.661], ["N", 0.6016, 0.1843, 0.7535], ["Si", 0.3503, 0.0358, 0.6709], ["O", 0.1179, 0.523, 0.7268], ["O", 0.1704, 0.7003, 0.9135], ["O", 0.6648, 0.5087, 0.7219], ["Hf", 0.7821, 0.7343, 0.8186], ["O", 0.023, 0.5269, 0.963], ["O", 0.0899, 0.6486, 0.82], ["O", 0.9734, 0.4077, 0.7814], ["O", 0.3964, 0.7041, 0.8047], ["Si", 0.1561, 0.689, 0.7304], ["O", 0.331, 0.1693, 0.6546], ["Hf", 0.1157, 0.8338, 0.7967], ["O", 0.3012, 0.8, 0.7133], ["O", 0.6413, 0.3469, 0.8161], ["N", 0.5137, 0.6902, 0.7151], ["O", 0.3491, 0.1746, 0.9627], ["Si", 0.1631, 0.6714, 0.9497], ["O", 0.4895, 0.5102, 0.9634], ["O", 0.6774, 0.6999, 0.7765], ["Hf", 0.1778, 0.2098, 0.6851], ["O", 0.6421, 0.8183, 0.6588], ["O", 0.9889, 0.8871, 0.7695], ["O", 0.0198, 0.2092, 0.7092], ["Hf", 0.5113, 0.1803, 0.9378], ["Si", 0.6576, 0.9933, 0.8406], ["O", 0.3041, 0.001, 0.8004], ["O", 0.8697, 0.6292, 0.7895], ["O", 0.329, 0.3259, 0.7198], ["O", 0.3633, 0.2275, 0.8456], ["Hf", 0.8473, 0.817, 0.9332], ["O", 0.3416, 0.6841, 0.6567], ["N", 0.0128, 0.3319, 0.9061], ["O", 0.1176, 0.0287, 0.7127], ["O", 0.4089, 0.1194, 0.7028], ["O", 0.6849, 0.3347, 0.6573], ["O", 0.6167, 0.0134, 0.7071], ["O", 0.7854, 0.1102, 0.8606], ["O", 0.5633, 0.3483, 0.9017], ["Hf", 0.4362, 0.3913, 0.818], ["O", 0.3143, 0.4968, 0.7657], ["O", 0.1576, 0.317, 0.9632], ["N", 0.5884, 0.5763, 0.8407], ["O", 0.483, 0.809, 0.9147], ["Hf", 0.4704, 0.82, 0.6891], ["O", 0.0231, 0.0231, 0.658], ["Si", 0.287, 0.3327, 0.7558], ["Hf", 0.3531, 0.8783, 0.8915], ["Hf", 0.694, 0.5395, 0.8818], ["O", 0.8175, 0.1056, 0.7504], ["O", 0.625, 0.0737, 0.8138], ["Hf", 0.1674, 0.4064, 0.8721], ["O", 0.6679, 0.8254, 0.9625], ["O", 0.4788, 0.0085, 0.656], ["O", 0.1165, 0.2257, 0.7628], ["O", 0.1937, 0.8406, 0.861], ["O", 0.4989, 0.892, 0.8582], ["O", 0.5107, 0.504, 0.6575], ["N", 0.4203, 0.3083, 0.7731], ["Hf", 0.0419, 0.6217, 0.8695], ["Hf", 0.8336, 0.2888, 0.8854], ["N", 0.5129, 0.0143, 0.9613], ["Hf", 0.5046, 0.7077, 0.7594], ["Hf", 0.6499, 0.6565, 0.6859], ["N", 0.3559, 0.4598, 0.8958], ["O", 0.9975, 0.8912, 0.8315]]}, "structure_after_r2scan": {"lattice_angstrom": [[9.228, 5.328, 0.0], [-9.228, 5.328, 0.0], [0.0, 0.0, 44.21]], "sites_fractional": [["Si", 0.9979, 0.5004, 0.62], ["Si", 0.1706, 0.8403, 0.6215], ["Si", 0.003, 0.0041, 0.6203], ["Si", 0.1683, 0.3383, 0.6184], ["Si", 0.3333, 0.6688, 0.6205], ["Si", 0.3332, 0.1703, 0.6168], ["Si", 0.5009, 0.5015, 0.6204], ["Si", 0.6625, 0.8308, 0.6213], ["Si", 0.4991, 0.0026, 0.6179], ["Si", 0.6686, 0.3357, 0.6197], ["Si", 0.8334, 0.6708, 0.6212], ["Si", 0.8339, 0.1702, 0.6196], ["C", 0.1654, 0.6691, 0.6073], ["C", 0.3337, 0.003, 0.6044], ["C", 0.1665, 0.1696, 0.6047], ["C", 0.3356, 0.5037, 0.6056], ["C", 0.5004, 0.8362, 0.6058], ["C", 0.502, 0.3357, 0.6058], ["C", 0.6664, 0.6685, 0.6058], ["C", 0.8325, 0.0005, 0.6079], ["C", 0.6667, 0.1683, 0.6052], ["C", 0.8331, 0.5033, 0.6058], ["C", 0.0022, 0.8368, 0.6064], ["C", 0.0004, 0.3357, 0.6051], ["Si", 0.1659, 0.667, 0.5637], ["Si", 0.3328, 0.9998, 0.5623], ["Si", 0.1662, 0.1667, 0.5624], ["Si", 0.3341, 0.5011, 0.5631], ["Si", 0.5004, 0.8335, 0.5631], ["Si", 0.501, 0.3342, 0.5628], ["Si", 0.6665, 0.667, 0.5633], ["Si", 0.8329, 0.9996, 0.5637], ["Si", 0.6667, 0.1669, 0.5627], ["Si", 0.8332, 0.5009, 0.5632], ["Si", 0.0005, 0.8337, 0.5635], ["Si", 0.0, 0.3339, 0.5628], ["C", 0.1667, 0.5, 0.5488], ["C", 0.3333, 0.8333, 0.5488], ["C", 0.1667, 1.0, 0.5488], ["C", 0.3333, 0.3333, 0.5488], ["C", 0.5, 0.6667, 0.5488], ["C", 0.5, 0.1667, 0.5488], ["C", 0.6667, 0.5, 0.5488], ["C", 0.8333, 0.8333, 0.5488], ["C", 0.6667, 1.0, 0.5488], ["C", 0.8333, 0.3333, 0.5488], ["C", 0.0, 0.6667, 0.5488], ["C", 0.0, 0.1667, 0.5488], ["Si", 0.1667, 0.5, 0.506], ["Si", 0.3333, 0.8333, 0.506], ["Si", 0.1667, 1.0, 0.506], ["Si", 0.3333, 0.3333, 0.506], ["Si", 0.5, 0.6667, 0.506], ["Si", 0.5, 0.1667, 0.506], ["Si", 0.6667, 0.5, 0.506], ["Si", 0.8333, 0.8333, 0.506], ["Si", 0.6667, 1.0, 0.506], ["Si", 0.8333, 0.3333, 0.506], ["Si", 0.0, 0.6667, 0.506], ["Si", 0.0, 0.1667, 0.506], ["C", 0.1667, 0.6667, 0.4917], ["C", 0.3333, 0.0, 0.4917], ["C", 0.1667, 0.1667, 0.4917], ["C", 0.3333, 0.5, 0.4917], ["C", 0.5, 0.8333, 0.4917], ["C", 0.5, 0.3333, 0.4917], ["C", 0.6667, 0.6667, 0.4917], ["C", 0.8333, 0.0, 0.4917], ["C", 0.6667, 0.1667, 0.4917], ["C", 0.8333, 0.5, 0.4917], ["C", 0.0, 0.8333, 0.4917], ["C", 0.0, 0.3333, 0.4917], ["Si", 0.1667, 0.6667, 0.449], ["Si", 0.3333, 0.0, 0.449], ["Si", 0.1667, 0.1667, 0.449], ["Si", 0.3333, 0.5, 0.449], ["Si", 0.5, 0.8333, 0.449], ["Si", 0.5, 0.3333, 0.449], ["Si", 0.6667, 0.6667, 0.449], ["Si", 0.8333, 0.0, 0.449], ["Si", 0.6667, 0.1667, 0.449], ["Si", 0.8333, 0.5, 0.449], ["Si", 0.0, 0.8333, 0.449], ["Si", 0.0, 0.3333, 0.449], ["C", 1.0, 0.5, 0.4349], ["C", 0.1667, 0.8333, 0.4349], ["C", 0.0, 0.0, 0.4349], ["C", 0.1667, 0.3333, 0.4349], ["C", 0.3333, 0.6667, 0.4349], ["C", 0.3333, 0.1667, 0.4349], ["C", 0.5, 0.5, 0.4349], ["C", 0.6667, 0.8333, 0.4349], ["C", 0.5, 1.0, 0.4349], ["C", 0.6667, 0.3333, 0.4349], ["C", 0.8333, 0.6667, 0.4349], ["C", 0.8333, 0.1667, 0.4349], ["Si", 1.0, 0.5, 0.3921], ["Si", 0.1667, 0.8333, 0.3921], ["Si", 0.0, 0.0, 0.3921], ["Si", 0.1667, 0.3333, 0.3921], ["Si", 0.3333, 0.6667, 0.3921], ["Si", 0.3333, 0.1667, 0.3921], ["Si", 0.5, 0.5, 0.3921], ["Si", 0.6667, 0.8333, 0.3921], ["Si", 0.5, 1.0, 0.3921], ["Si", 0.6667, 0.3333, 0.3921], ["Si", 0.8333, 0.6667, 0.3921], ["Si", 0.8333, 0.1667, 0.3921], ["C", 0.1667, 0.6667, 0.3778], ["C", 0.3333, 0.0, 0.3778], ["C", 0.1667, 0.1667, 0.3778], ["C", 0.3333, 0.5, 0.3778], ["C", 0.5, 0.8333, 0.3778], ["C", 0.5, 0.3333, 0.3778], ["C", 0.6667, 0.6667, 0.3778], ["C", 0.8333, 0.0, 0.3778], ["C", 0.6667, 0.1667, 0.3778], ["C", 0.8333, 0.5, 0.3778], ["C", 0.0, 0.8333, 0.3778], ["C", 0.0, 0.3333, 0.3778], ["H", 0.1667, 0.6667, 0.3536], ["H", 0.3333, 0.0, 0.3536], ["H", 0.1667, 0.1667, 0.3536], ["H", 0.3333, 0.5, 0.3536], ["H", 0.5, 0.8333, 0.3536], ["H", 0.5, 0.3333, 0.3536], ["H", 0.6667, 0.6667, 0.3536], ["H", 0.8333, 0.0, 0.3536], ["H", 0.6667, 0.1667, 0.3536], ["H", 0.8333, 0.5, 0.3536], ["H", 0.0, 0.8333, 0.3536], ["H", 0.0, 0.3333, 0.3536], ["Si", 0.9997, 0.4989, 0.0004], ["Si", 0.1674, 0.831, 0.0015], ["Si", 0.0002, 0.9959, 0.9997], ["Si", 0.165, 0.3282, 0.9996], ["Si", 0.3289, 0.6616, 0.0008], ["Si", 0.3338, 0.1656, 0.9994], ["Si", 0.4976, 0.4973, 0.9999], ["Si", 0.6655, 0.827, 0.0005], ["Si", 0.4995, 0.9983, 0.9997], ["Si", 0.6659, 0.3315, 0.9998], ["Si", 0.8334, 0.6641, 0.0005], ["Si", 0.8323, 0.1623, 0.9995], ["C", 0.1659, 0.6639, 0.0155], ["C", 0.3331, 0.9987, 0.0142], ["C", 0.1661, 0.1632, 0.0138], ["C", 0.3304, 0.4965, 0.0139], ["C", 0.4982, 0.829, 0.0134], ["C", 0.4994, 0.3323, 0.0141], ["C", 0.6656, 0.6627, 0.0144], ["C", 0.8325, 0.996, 0.0139], ["C", 0.6676, 0.1649, 0.014], ["C", 0.8331, 0.4975, 0.0138], ["C", 0.0006, 0.8314, 0.0144], ["C", 0.9985, 0.3307, 0.0133], ["Si", 0.1666, 0.666, 0.0576], ["Si", 0.3334, 0.0001, 0.0568], ["Si", 0.1667, 0.1658, 0.0566], ["Si", 0.3325, 0.4992, 0.0568], ["Si", 0.4995, 0.8325, 0.0567], ["Si", 0.4998, 0.3332, 0.0567], ["Si", 0.6664, 0.6658, 0.057], ["Si", 0.8331, 0.9993, 0.0567], ["Si", 0.667, 0.1664, 0.0567], ["Si", 0.8331, 0.4993, 0.0568], ["Si", 0.0002, 0.8334, 0.057], ["Si", 0.9993, 0.3327, 0.0566], ["C", 0.1667, 0.5, 0.0711], ["C", 0.3333, 0.8333, 0.0711], ["C", 0.1667, 1.0, 0.0711], ["C", 0.3333, 0.3333, 0.0711], ["C", 0.5, 0.6667, 0.0711], ["C", 0.5, 0.1667, 0.0711], ["C", 0.6667, 0.5, 0.0711], ["C", 0.8333, 0.8333, 0.0711], ["C", 0.6667, 1.0, 0.0711], ["C", 0.8333, 0.3333, 0.0711], ["C", 0.0, 0.6667, 0.0711], ["C", 0.0, 0.1667, 0.0711], ["Si", 0.1667, 0.5, 0.1139], ["Si", 0.3333, 0.8333, 0.1139], ["Si", 0.1667, 1.0, 0.1139], ["Si", 0.3333, 0.3333, 0.1139], ["Si", 0.5, 0.6667, 0.1139], ["Si", 0.5, 0.1667, 0.1139], ["Si", 0.6667, 0.5, 0.1139], ["Si", 0.8333, 0.8333, 0.1139], ["Si", 0.6667, 1.0, 0.1139], ["Si", 0.8333, 0.3333, 0.1139], ["Si", 0.0, 0.6667, 0.1139], ["Si", 0.0, 0.1667, 0.1139], ["C", 0.1667, 0.6667, 0.1282], ["C", 0.3333, 0.0, 0.1282], ["C", 0.1667, 0.1667, 0.1282], ["C", 0.3333, 0.5, 0.1282], ["C", 0.5, 0.8333, 0.1282], ["C", 0.5, 0.3333, 0.1282], ["C", 0.6667, 0.6667, 0.1282], ["C", 0.8333, 0.0, 0.1282], ["C", 0.6667, 0.1667, 0.1282], ["C", 0.8333, 0.5, 0.1282], ["C", 0.0, 0.8333, 0.1282], ["C", 0.0, 0.3333, 0.1282], ["Si", 0.1667, 0.6667, 0.1709], ["Si", 0.3333, 0.0, 0.1709], ["Si", 0.1667, 0.1667, 0.1709], ["Si", 0.3333, 0.5, 0.1709], ["Si", 0.5, 0.8333, 0.1709], ["Si", 0.5, 0.3333, 0.1709], ["Si", 0.6667, 0.6667, 0.1709], ["Si", 0.8333, 0.0, 0.1709], ["Si", 0.6667, 0.1667, 0.1709], ["Si", 0.8333, 0.5, 0.1709], ["Si", 0.0, 0.8333, 0.1709], ["Si", 0.0, 0.3333, 0.1709], ["C", 1.0, 0.5, 0.185], ["C", 0.1667, 0.8333, 0.185], ["C", 0.0, 0.0, 0.185], ["C", 0.1667, 0.3333, 0.185], ["C", 0.3333, 0.6667, 0.185], ["C", 0.3333, 0.1667, 0.185], ["C", 0.5, 0.5, 0.185], ["C", 0.6667, 0.8333, 0.185], ["C", 0.5, 1.0, 0.185], ["C", 0.6667, 0.3333, 0.185], ["C", 0.8333, 0.6667, 0.185], ["C", 0.8333, 0.1667, 0.185], ["Si", 1.0, 0.5, 0.2278], ["Si", 0.1667, 0.8333, 0.2278], ["Si", 0.0, 0.0, 0.2278], ["Si", 0.1667, 0.3333, 0.2278], ["Si", 0.3333, 0.6667, 0.2278], ["Si", 0.3333, 0.1667, 0.2278], ["Si", 0.5, 0.5, 0.2278], ["Si", 0.6667, 0.8333, 0.2278], ["Si", 0.5, 1.0, 0.2278], ["Si", 0.6667, 0.3333, 0.2278], ["Si", 0.8333, 0.6667, 0.2278], ["Si", 0.8333, 0.1667, 0.2278], ["C", 0.1667, 0.6667, 0.2421], ["C", 0.3333, 0.0, 0.2421], ["C", 0.1667, 0.1667, 0.2421], ["C", 0.3333, 0.5, 0.2421], ["C", 0.5, 0.8333, 0.2421], ["C", 0.5, 0.3333, 0.2421], ["C", 0.6667, 0.6667, 0.2421], ["C", 0.8333, 0.0, 0.2421], ["C", 0.6667, 0.1667, 0.2421], ["C", 0.8333, 0.5, 0.2421], ["C", 0.0, 0.8333, 0.2421], ["C", 0.0, 0.3333, 0.2421], ["H", 0.1667, 0.6667, 0.2663], ["H", 0.3333, 0.0, 0.2663], ["H", 0.1667, 0.1667, 0.2663], ["H", 0.3333, 0.5, 0.2663], ["H", 0.5, 0.8333, 0.2663], ["H", 0.5, 0.3333, 0.2663], ["H", 0.6667, 0.6667, 0.2663], ["H", 0.8333, 0.0, 0.2663], ["H", 0.6667, 0.1667, 0.2663], ["H", 0.8333, 0.5, 0.2663], ["H", 0.0, 0.8333, 0.2663], ["H", 0.0, 0.3333, 0.2663], ["O", 0.6587, 0.3255, 0.9631], ["O", 0.2543, 0.6241, 0.8675], ["O", 0.6799, 0.8457, 0.831], ["Hf", 0.1836, 0.5289, 0.7973], ["Si", 0.6435, 0.0443, 0.7419], ["Hf", 0.0035, 0.8325, 0.6844], ["O", 0.5456, 0.8992, 0.7617], ["O", 0.8314, 0.3314, 0.7072], ["Hf", 0.3476, 0.2467, 0.8895], ["Hf", 0.5113, 0.1393, 0.7948], ["Si", 0.8309, 0.3324, 0.6708], ["O", 0.1723, 0.7088, 0.7673], ["O", 0.3045, 0.6534, 0.9621], ["O", 0.6394, 0.1262, 0.9089], ["N", 0.835, 0.6865, 0.6596], ["O", 0.9673, 0.8006, 0.8983], ["O", 0.8379, 0.6745, 0.964], ["O", 0.9735, 0.4763, 0.6571], ["N", 0.3241, 0.0409, 0.8996], ["Hf", 0.5173, 0.2817, 0.7293], ["Hf", 0.4652, 0.6024, 0.9279], ["N", 0.2674, 0.4359, 0.828], ["N", 0.8341, 0.8156, 0.7165], ["Hf", 0.9613, 0.3117, 0.7365], ["Hf", 0.8571, 0.4435, 0.8133], ["Hf", 0.9653, 0.0112, 0.7394], ["O", 0.8317, 0.1912, 0.6564], ["O", 0.8346, 0.9856, 0.9164], ["O", 0.0122, 0.6926, 0.7205], ["O", 0.8357, 0.1472, 0.9618], ["N", 0.6615, 0.6617, 0.9089], ["O", 0.8459, 0.4824, 0.8959], ["Hf", 0.449, 0.6683, 0.844], ["Hf", 0.0135, 0.1717, 0.9338], ["Hf", 0.1029, 0.953, 0.8728], ["O", 0.1738, 0.3342, 0.6549], ["O", 0.8465, 0.6013, 0.8469], ["N", 0.9604, 0.4066, 0.8499], ["Hf", 0.83, 0.6687, 0.7455], ["Hf", 0.6503, 0.9752, 0.9349], ["O", 0.1699, 0.8111, 0.9644], ["O", 0.9945, 0.9906, 0.9621], ["O", 0.1233, 0.14, 0.8934], ["N", 0.1921, 0.8758, 0.6607], ["N", 0.6055, 0.1784, 0.7534], ["Si", 0.3499, 0.0284, 0.671], ["O", 0.1196, 0.5111, 0.7285], ["O", 0.1649, 0.69, 0.9136], ["O", 0.6654, 0.4994, 0.7217], ["Hf", 0.7777, 0.7221, 0.8184], ["O", 0.0203, 0.5219, 0.9631], ["O", 0.0856, 0.6334, 0.8198], ["O", 0.9669, 0.3934, 0.7816], ["O", 0.3936, 0.6978, 0.8037], ["Si", 0.1549, 0.6775, 0.7306], ["O", 0.3317, 0.1634, 0.655], ["Hf", 0.1141, 0.8228, 0.7978], ["O", 0.2997, 0.7882, 0.7134], ["O", 0.6346, 0.3334, 0.8166], ["N", 0.5162, 0.684, 0.715], ["O", 0.3448, 0.1668, 0.9624], ["Si", 0.1601, 0.6662, 0.9499], ["O", 0.486, 0.5039, 0.9633], ["O", 0.6802, 0.6949, 0.7759], ["Hf", 0.1755, 0.2025, 0.6846], ["O", 0.641, 0.8114, 0.6588], ["O", 0.9935, 0.877, 0.769], ["O", 0.0182, 0.199, 0.709], ["Hf", 0.5059, 0.171, 0.9382], ["Si", 0.6574, 0.9844, 0.8403], ["O", 0.3041, 0.9879, 0.8], ["O", 0.8654, 0.617, 0.7897], ["O", 0.3302, 0.317, 0.7192], ["O", 0.3442, 0.2171, 0.8458], ["Hf", 0.8424, 0.8072, 0.933], ["O", 0.3409, 0.6792, 0.6566], ["N", 0.0084, 0.3193, 0.9054], ["O", 0.1183, 0.0209, 0.7121], ["O", 0.4078, 0.1078, 0.7032], ["O", 0.6858, 0.3316, 0.6573], ["O", 0.6169, 0.0064, 0.7068], ["O", 0.783, 0.1006, 0.861], ["O", 0.555, 0.3354, 0.9012], ["Hf", 0.4252, 0.3787, 0.8175], ["O", 0.3231, 0.4883, 0.7657], ["O", 0.1548, 0.3122, 0.9629], ["N", 0.5804, 0.5633, 0.8398], ["O", 0.4792, 0.7986, 0.9139], ["Hf", 0.4706, 0.8125, 0.689], ["O", 0.0226, 0.0161, 0.6579], ["Si", 0.2889, 0.3231, 0.755], ["Hf", 0.3484, 0.8649, 0.8905], ["Hf", 0.6862, 0.5274, 0.8821], ["O", 0.816, 0.0929, 0.7501], ["O", 0.6295, 0.0666, 0.8131], ["Hf", 0.1646, 0.4055, 0.8718], ["O", 0.6647, 0.8195, 0.9625], ["O", 0.4792, 0.0042, 0.6558], ["O", 0.1176, 0.2212, 0.7623], ["O", 0.1869, 0.8285, 0.8603], ["O", 0.4961, 0.8848, 0.857], ["O", 0.5099, 0.498, 0.6572], ["N", 0.4184, 0.2935, 0.7726], ["Hf", 0.0308, 0.6126, 0.8701], ["Hf", 0.8277, 0.2789, 0.8861], ["N", 0.5105, 0.0072, 0.9613], ["Hf", 0.507, 0.7008, 0.7593], ["Hf", 0.6498, 0.6475, 0.6856], ["N", 0.3483, 0.4478, 0.8958], ["O", 0.9929, 0.8779, 0.8316]]}, "definitions": "The barrier for holes is the channel's valence edge less the insulator's, and that for electrons is the insulator's conduction edge less the channel's. By our own rule, the glass's valence edge passes over one filled level for every 20 anions, which in oxides usually puts it 0.2 to 0.7 eV under the highest, and with nitrogen can put it further. Its conduction edge passes over up to as many empty levels that are spread over fewer than ten atoms.", "run_times": ["r²SCAN and HSE06 on the channel's crystal (8 atoms): 8 s on 16 vCPUs (Intel Xeon).", "melt, quench and vibrations of the glass with PET-MAD, 6 runs (99 atoms): 924 to 2,653 s each on 4 vCPUs (AMD EPYC, Intel Xeon).", "r²SCAN relaxation of the glass in the DFT code, 6 runs (99 atoms): 152 to 981 s each on 16 vCPUs (AMD EPYC, Intel Xeon).", "levels of the glass in the DFT code, once with HSE06 and twice with dielectric-dependent PBE0, 6 runs (99 atoms): 371 to 793 s each on 16 vCPUs (AMD EPYC, Intel Xeon).", "melt and quench of the insulator on the channel with PET-MAD, 10 runs (278 atoms): 1,328 to 3,536 s each on 16 vCPUs (AMD EPYC).", "r²SCAN relaxation of the stack in the DFT code, 10 runs (374 atoms): 224 to 483 s each on 16 vCPUs (AMD EPYC, Intel Xeon)."]}